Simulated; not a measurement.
{"formula": "Ba3Sc2Sb4", "space_group": "C2/m", "property": "Bader charges", "method": {"name": "r²SCAN+rVV10, with Bader's analysis of the density", "program": "our DFT code", "known_error": "In our tests on over 100 crystals, our DFT code's and VASP's mean charges of an element differed by 0.01 e in the median, and by about 0.3 e at most, in perchlorates, where our DFT code's match a calculation with all the electrons."}, "notes": ["Sites are numbered by element in the order of the structure's list, and are given only where an element's atoms differ by 0.05 e or more.", "A Bader charge is not an oxidation state: in a salt it's usually smaller, and in an alloy it also counts how the atoms share the space.", "Our own script averages the atoms' charges, and gives any maximum of the density on a bond between two like atoms of a non-metal or metalloid to those atoms.", "The values leave out spin–orbit coupling."], "caution": "The crystal's structure or ground state is in some doubt; see the notes after the results.", "values": {"mean_charges_e": {"Ba": 1.32, "Sc": 1.53, "Sb": -1.75}, "charges_of_unlike_sites_e": {"Ba1": 1.26, "Ba2": 1.35, "Sb1": -1.83, "Sb2": -1.68}, "mean_basin_volumes_Å3": {"Ba": 30.8, "Sc": 14.3, "Sb": 53.5}}, "structure": {"cell": {"a": 18.062, "b": 4.738, "c": 8.402, "beta": 111.35}, "sites": [["Ba", "2a", 0, 0, 0], ["Ba", "4i", 0.1241, 0, 0.5438], ["Sc", "4i", 0.3262, 0, 0.017], ["Sb", "4i", 0.2174, 0, 0.2008], ["Sb", "4i", 0.4752, 0, 0.2705]], "relaxed_in": "r²SCAN+rVV10", "starting_structure": "a calculated one from the Alexandria database"}, "ground_state": {"method": "r²SCAN+rVV10", "program": "our DFT code", "energy_above_hull_meV_per_atom": 74, "magnetic_order": "none"}, "notes_on_the_results": {"notes": ["The remaining notes are on the crystal's structure and ground state.", "In r²SCAN+rVV10, a gap as narrow as this crystal's is often half the real one, or less."]}, "run_times": {"this_property": ["Our DFT code, r²SCAN+rVV10 single point with Bader charges (9 atoms, 135 k-points): 12 s on 16 vCPUs (AMD EPYC)."]}}